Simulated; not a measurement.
{"formula": "C6H6N10O10", "space_group": "P2_1/c", "property": "band gap", "method": {"name": "HSE06, without phonons or spin–orbit coupling, but for the values that name the coupling", "program": "dft", "known_error": ""}, "notes": ["Coordinates of k are in the reciprocal axes of the conventional cell."], "values": {"band_gap_eV": 2.88, "gap_type": "direct", "valence_top_at": "zone-boundary point k = (0, 0.5, 0)", "conduction_bottom_at": "zone-boundary point k = (0, 0.5, 0)", "least_direct_gap_eV": 2.88, "band_gap_with_spin_orbit_eV": 2.88}, "structure": {"cell": {"a": 9.129, "b": 5.714, "c": 13.012, "beta": 98.43}, "sites": [["C", "4e", 0.1217, 0.2056, 0.0587], ["C", "4e", 0.1434, 0.0987, 0.6233], ["C", "4e", 0.294, 0.0473, 0.6283], ["H", "4e", 0.2852, 0.0077, 0.9883], ["H", "4e", 0.2733, 0.7049, 0.8872], ["H", "4e", 0.4404, 0.7367, 0.9331], ["O", "4e", 0.0732, 0.5546, 0.2694], ["O", "4e", 0.0907, 0.0287, 0.3689], ["O", "4e", 0.2985, 0.6867, 0.7007], ["O", "4e", 0.3392, 0.7246, 0.4435], ["O", "4e", 0.5072, 0.662, 0.171], ["N", "4e", 0.0084, 0.5901, 0.4729], ["N", "4e", 0.0347, -0.0036, 0.6783], ["N", "4e", 0.2559, 0.1535, 0.032], ["N", "4e", 0.3596, 0.198, 0.5721], ["N", "4e", 0.3736, 0.6562, 0.1706]], "relaxed_in": "r²SCAN+rVV10", "starting_structure": "a measured one from the Crystallography Open Database"}, "ground_state": {"method": "r²SCAN+rVV10", "program": "dft", "energy_above_hull_meV_per_atom": 642, "band_gap_eV": 1.93, "magnetic_order": "none"}, "notes_on_the_results": {"notes": ["The conduction bands are as low at the zone-boundary point k = (0.5, 0.5, −0.5), to within 0.01 eV.", "Spin–orbit coupling doesn't change the gap in r²SCAN on this structure, and so is taken not to change HSE06's.", "The remaining notes are on the crystal's structure and ground state.", "Its volume ends 8% smaller than in the measured structure from which it began. The calculation leaves out thermal and zero-point expansion."]}, "run_times": {"this_property": ["HSE06 single point with band energies (64 atoms, 18 k-points, bands at 8 k-points): 47 s on 32 vCPUs (Intel Xeon).", "r²SCAN single point, 2 runs (64 atoms): 14 s (18 k-points) and 23 s (60 k-points) on 16 vCPUs (Intel Xeon).", "r²SCAN single point with band energies, 4 runs (64 atoms, 18 k-points): from 24 s (bands at 15 k-points) to 47 s (bands at 44 k-points) on 16 vCPUs (Intel Xeon), summing to 2.2 min.", "r²SCAN+SOC single point with band energies (64 atoms, 18 k-points, with a search for the band edges over many further k-points): 21 s on 16 vCPUs (AMD EPYC).", "Together these used 75 vCPU-minutes.", "Of these, the runs added for a study of the band edges with spin–orbit coupling (methods run: r²SCAN, r²SCAN+SOC) used 50 vCPU-minutes.", "A calculation may also rest on runs that weren't added for it."]}}